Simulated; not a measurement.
{"formula": "TiGeTe6", "space_group": "C2/m", "property": "pair of antisites", "of": {"defect": "Ge and Ti on each other's sites", "charge": 0}, "method": {"name": "r²SCAN+rVV10 supercell, relaxed in a fixed cell", "program": "dft", "known_error": "It wasn't checked against measurement; in our tests larger cells changed it by up to 0.52 eV, and may change it by more where the two atoms aren't neighbours or leave their sites."}, "notes": ["Two nearby atoms of unlike elements, from among Ge, Te and Ti, were exchanged in a supercell of 80 atoms that repeats every 12.1 Å, and all atoms were relaxed in the fixed cell.", "Only the neutral defect was calculated, though in a crystal with a gap a charged one may cost less.", "An element's sites are numbered in the order in which the structure lists them.", "The values leave out spin–orbit coupling."], "caution": "Some of these results are doubtful; see the notes after them.", "structure": {"cell": {"a": 14.289, "b": 3.916, "c": 17.631, "beta": 104.96}, "sites": [["Ti", "4i", 0.2357, 0, 0.2598], ["Ge", "4i", 0.2203, 0, 0.4066], ["Te", "4i", 0.0893, 0, 0.1163], ["Te", "4i", 0.1281, 0, 0.6545], ["Te", "4i", 0.1831, 0, 0.8202], ["Te", "4i", 0.3456, 0, 0.9812], ["Te", "4i", 0.3746, 0, 0.5361], ["Te", "4i", 0.4149, 0, 0.7459]], "relaxed_in": "r²SCAN+rVV10", "starting_structure": "a calculated one from the Materials Project"}, "values": {"energy_to_exchange_two_nearby_atoms_eV": 0.98}, "ground_state": {"method": "r²SCAN+rVV10", "program": "dft", "energy_above_hull_meV_per_atom": 0, "magnetic_order": "none"}, "notes_on_the_results": {"notes": ["Those differ slightly, which adds to the error of any difference between the runs, and can by itself fail a check.", "The cheapest pair that stays exchanged is Ge–Ti (2.65 Å), whose exchange takes 0.98 eV.", "The mean distance to the atoms that were nearest to each site goes from 2.71 to 2.87 Å with Ti on Ge's site (1 Ge and 3 Te, which end at 2.59 to 3.05 Å) and from 2.84 to 2.90 Å with Ge on Ti's site (1 Ti and 7 Te, which end at 2.59 to 3.24 Å). Those atoms are each site's nearest before the swap, and needn't be so afterwards. The distances that shorten by 0.4 Å or more, to under 3.6 Å, are 2 Te–Ti from 3.48 to 3.02 Å. In all, 1 Ge and 1 Ti move by 0.6 to 0.7 Å.", "The crystal's gap in r²SCAN+rVV10 is 0.38 eV, and the swap leaves no level deep in it, and no free electrons or holes.", "A learned potential (PET-OMat) gave DFT its first guesses, and found no other low minimum by pushing the atoms around this pair, leaving aside any in which it goes back. Also relaxed: Ge–Te4 (6.94 Å), 0.60 eV higher; Ge–Te5 (2.72 Å), 0.88 eV higher; Ge–Te5 (2.74 Å), 0.95 eV higher; Ge–Te1 (4.98 Å), 0.96 eV higher; Ge–Te2 (3.30 Å), 1.10 eV higher; Te6–Ti (2.89 Å), 3.81 eV higher; Te2–Ti (6.25 Å), 3.84 eV higher; Te2–Ti (5.78 Å), 4.00 eV higher; Te6–Ti (5.02 Å), 4.57 eV higher. Te2–Ti (2.90 Å) doesn't count, since on relaxing one of the two atoms goes back to its own site. Further pairs were relaxed only with that potential, which puts Ge–Te3 (4.96 Å), Te1–Ti (2.84 Å), Ge–Te6 (3.48 Å) and 4 more higher, though it can misrank them.", "The remaining notes are on the crystal's structure and ground state.", "In r²SCAN+rVV10, a gap as narrow as this crystal's is often half the real one, or less."]}, "run_times": {"this_property": ["The learned potential PET-OMat, relaxations of a supercell with an antisite pair, 2 runs (80 atoms): 63 s (3 defect positions) and 1.8 min (15 defect positions) on 16 vCPUs.", "r²SCAN+rVV10 relaxation in a fixed cell, 17 runs (80 atoms, 9 k-points): from 1.7 min (7 steps) to 14 min (spin-polarised, 9 steps) on 16 vCPUs, summing to 93 min.", "r²SCAN+rVV10 single point, 24 runs: from 6 s (16 atoms, 90 k-points) to 7.0 min (80 atoms, 18 k-points, spin-polarised) on 16 vCPUs, summing to 82 min.", "r²SCAN+rVV10 single point (16 atoms, 45 k-points): 16 s on 4 vCPUs (AMD EPYC).", "r²SCAN+rVV10 single point, 2 runs (80 atoms, 9 k-points, spin-polarised): 23 to 33 min each on 16 vCPUs (Intel Xeon).", "Together these used 62 vCPU-hours.", "Its runs, timed or not, include those on the perfect crystal."]}}